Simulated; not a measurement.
{"formula": "CaAg2Au4Ge", "space_group": "R-3m", "property": "orbital make-up of the electronic states", "method": {"name": "r²SCAN, with Löwdin's projections of the states", "program": "our DFT code", "known_error": "In our tests on 61 crystals, our DFT code and VASP agreed within 0.05 eV on a centre and 1 point on a share nine times in ten, but another choice of orbitals often changes a share by 10 to 60% of itself, and typically moves a centre by 0.1 eV, or by 0.3 for an early metal's d and 0.7 for a metal's p."}, "notes": ["Our DFT code projects the states on free atoms' orbitals, made orthogonal by Löwdin's method, and our own script averages over energy, so counts and shares are approximate.", "A shell's centre is the mean energy of the middle 80% of its filled states, over all its element's atoms, and its marks are the means around their 10% and 90% points. Its count includes its share of the bonds, so a formally empty shell has one too.", "Energies are from the Fermi level, and states are counted down to −12 eV, or −17 for Ge 4s and Ge 4p. A shell may have gaps between its marks, so its centre is a mean and needn't be a level. Weight in a distant band can pull a mark far out, and the centre too.", "Densities of states are of both spins, and are converged to about 5%, except beside narrow peaks and in dips. Those at the Fermi level are averaged over about 0.1 eV, so beside a steep edge they take in its tail.", "The empty d shell of Ca is projected on for the shares, and not for the counts.", "The d shell of Ca is wide enough to take in part of the neighbours' states, so its weight at the Fermi level can be too high.", "These states are calculated without spin–orbit coupling, which would split Au 5d."], "caution": "Some of these results are doubtful; see the notes after them.", "values": {"filled_shells": {"Ag 4d": {"electrons_per_atom": 9.9, "centre_eV": -4.8, "lower_mark_eV": -6.1, "upper_mark_eV": -3.4}, "Au 5d": {"electrons_per_atom": 9.8, "centre_eV": -4.65, "lower_mark_eV": -6.0, "upper_mark_eV": -3.2}, "Ge 4s": {"electrons_per_atom": 1.8, "centre_eV": -8.32, "lower_mark_eV": -10.6, "upper_mark_eV": -1.5}, "Ge 4p": {"electrons_per_atom": 3.0, "centre_eV": -4.17, "lower_mark_eV": -7.0, "upper_mark_eV": -0.8}}, "states_at_the_fermi_level_per_eV_per_atom": 0.24, "mean_states_per_eV_per_atom_in_ranges_from_the_fermi_level": {"−1.5 to 0 eV": 0.29, "−0.3 to 0 eV": 0.22, "0 to 0.3 eV": 0.27, "0 to 1.5 eV": 0.33}, "shares_at_the_fermi_level_percent": {"Ca 3d": 17, "Ge 4p": 15, "Au 5d": 10, "Ag 4d": 4, "Ge 4s": 3, "the rest": 51}, "states_at_the_fermi_level_per_eV_per_atom_of_its_element": {"Ca 3d": 0.33, "Ag 4d": 0.043, "Au 5d": 0.05, "Ge 4s": 0.062, "Ge 4p": 0.28}}, "structure": {"cell": {"a": 4.776, "c": 22.931}, "sites": [["Ca", "3a", 0, 0, 0], ["Ag", "6c", 0, 0, 0.2586], ["Au", "6c", 0, 0, 0.1332], ["Au", "6c", 0, 0, 0.3863], ["Ge", "3b", 0, 0, 0.5]], "relaxed_in": "r²SCAN", "starting_structure": "a calculated one from the Alexandria database"}, "ground_state": {"method": "r²SCAN", "program": "our DFT code", "energy_above_hull_meV_per_atom": 140, "magnetic_order": "none"}, "notes_on_the_results": {"notes": ["Within 1.5 eV of the Fermi level the density of states, per eV and atom and averaged over about 0.1 eV, is highest (0.41) at −1.20 eV. Within 1.5 eV of the Fermi level it is lowest (0.22) at −0.20 eV.", "The rest of the states lies in shells that aren't named, such as most elements' outer s, or in no orbital, as between the atoms. At the Fermi level it is so large that the named shells are a poor description. Most metals' empty p shells aren't projected on, so their neighbours' counts and shares take in part of that weight."]}, "run_times": {"this_property": ["Our DFT code, r²SCAN single point with density of states, 2 runs (8 atoms, 9×9×9 k-mesh, 16×16×16 k-mesh for the density of states): 26 to 32 s each on 16 vCPUs.", "Of these, the runs added for the analysis of the shells (methods run: r²SCAN) used 6.9 vCPU-minutes.", "Of these, the runs added for the analysis of the Fermi level (methods run: r²SCAN) used 8.5 vCPU-minutes.", "A calculation may also rest on runs that weren't added for it."]}}